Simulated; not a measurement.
{"formula": "SnBS3", "space_group": "P2_1/c", "property": "Seebeck coefficient against doping and temperature", "of": {"carriers": "electrons"}, "method": {"name": "Boltzmann equation at a constant relaxation time, on r²SCAN's bands with spin–orbit coupling and without rVV10", "program": "The DFT code and BoltzTraP2 26.3.1", "known_error": "In our only tests with gaps over 1 eV in r²SCAN, on three oxides and TiCoSb, whose gaps reach 2.2 eV, it fell short of all 14 measured coefficients, typically by a third. Our checks add no k-points between the lines that a note describes, so a value can occasionally be off by several times what they show, above all where many bands cross near an edge, as in a supercell."}, "notes": ["Each mass is that of one parabolic band with as many electrons and the same conductivity or Seebeck coefficient.", "The values without an axis are for grains of all orientations side by side. In so low a symmetry the axes are the conductivity's principal ones, which are found anew at each doping and temperature.", "While one sign of carrier conducts, the coefficient depends on how the relaxation time changes with energy, and not on its length. The second set of values has scattering in proportion to the density of states, which in doped crystals missed measurements by more, nearly always falling short, and sometimes had the wrong sign.", "Doping only moves the Fermi level in the static crystal's bands, which is crude at 10²¹ per cm³. Phonon drag and polarons are left out, and whether the crystal can be so doped or so heated isn't calculated.", "The remaining notes are on the crystal's structure and ground state.", "The gap in r²SCAN+rVV10 is typically 20 to 30% too narrow, by our tests."], "values": {"net_doping_per_cm3": [1e+18, 1e+19, 1e+20, 1e+21], "seebeck_coefficient_microvolt_per_K": {"300 K": [-514, -318, -143, -49], "600 K": [-619, -422, -233, -81], "900 K": [-676, -478, -283, -107]}, "seebeck_coefficient_with_scattering_by_density_of_states_microvolt_per_K": {"300 K": [-461, -266, -92, -27], "600 K": [-549, -351, -162, -40], "900 K": [-606, -408, -215, -60]}, "seebeck_coefficient_by_axis_microvolt_per_K": {"best conducting": {"300 K": [-516, -320, -148, -57], "600 K": [-631, -434, -246, -91], "900 K": [-689, -491, -296, -116]}, "second": {"300 K": [-510, -314, -134, -25], "600 K": [-598, -400, -209, -51], "900 K": [-648, -449, -254, -77]}, "third": {"300 K": [-526, -328, -142, -41], "600 K": [-612, -414, -222, -72], "900 K": [-667, -469, -274, -106]}}, "conductivity_over_relaxation_time_1e18_per_ohm_m_s": {"300 K": [0.053, 0.52, 4.9, 34], "600 K": [0.044, 0.44, 4.2, 31], "900 K": [0.037, 0.37, 3.5, 27]}, "conductivity_over_relaxation_time_by_axis_1e18_per_ohm_m_s": {"best conducting": {"300 K": [0.094, 0.93, 8.8, 73], "600 K": [0.083, 0.82, 8.0, 67], "900 K": [0.073, 0.73, 7.1, 60]}, "second": {"300 K": [0.055, 0.55, 5.1, 24], "600 K": [0.042, 0.42, 3.9, 21], "900 K": [0.031, 0.31, 2.9, 18]}, "third": {"300 K": [0.0094, 0.094, 0.94, 5.2], "600 K": [0.0079, 0.079, 0.75, 4.8], "900 K": [0.0063, 0.063, 0.6, 4.3]}}, "undoped_seebeck_coefficient_microvolt_per_K": {"900 K": -723}, "undoped_seebeck_coefficient_with_scattering_by_density_of_states_microvolt_per_K": {"900 K": -1039}, "undoped_seebeck_coefficient_by_axis_microvolt_per_K": {"best conducting": {"900 K": -896}, "second": {"900 K": -578}, "third": {"900 K": null}}, "undoped_conductivity_over_relaxation_time_1e18_per_ohm_m_s": {"900 K": 9.3e-05}, "undoped_conductivity_over_relaxation_time_by_axis_1e18_per_ohm_m_s": {"best conducting": {"900 K": 0.00017}, "second": {"900 K": 8.4e-05}, "third": {"900 K": 2.4e-05}}, "undoped_carriers_of_each_sign_per_cm3": {"900 K": 2100000000000000.0}, "fermi_level_above_the_conduction_band_bottom_eV": {"300 K": [-0.09, -0.03, 0.05, 0.22], "600 K": [-0.24, -0.12, 0.01, 0.2], "900 K": [-0.42, -0.25, -0.06, 0.18]}, "conductivity_mass_in_electron_masses": {"300 K": [0.53, 0.54, 0.57, 0.82], "600 K": [0.64, 0.64, 0.67, 0.91], "900 K": [0.77, 0.77, 0.8, 1.0]}, "seebeck_mass_in_electron_masses": {"300 K": [1.2, 1.2, 1.2, 1.6], "600 K": [1.3, 1.3, 1.4, 1.4], "900 K": [1.4, 1.4, 1.4, 1.3]}, "highest_power_factor_over_relaxation_time_1e10_W_per_m_K2_s": {"300 K": 11, "600 K": 28, "900 K": 39}, "doping_at_that_power_factor_per_cm3": {"300 K": 5e+20, "600 K": 4e+20, "900 K": 4e+20}, "seebeck_coefficient_at_that_power_factor_microvolt_per_K": {"300 K": -73, "600 K": -145, "900 K": -172}, "with_a_coefficient_of_at_least_100_microvolt_per_K": {"highest_power_factor_over_relaxation_time_1e10_W_per_m_K2_s": {"300 K": 10}, "doping_at_that_power_factor_per_cm3": {"300 K": 2e+20}, "seebeck_coefficient_at_that_power_factor_microvolt_per_K": {"300 K": -102}}, "gap_of_these_bands_eV": 1.96}, "structure": {"cell": {"a": 7.852, "b": 6.329, "c": 10.783, "beta": 128.55}, "sites": [["Sn", "4e", 0.1361, 0.2428, 0.2015], ["B", "4e", 0.41, 0.6543, 0.4139], ["S", "4e", 0.1252, 0.6773, 0.219], ["S", "4e", 0.4109, 0.0982, 0.5186], ["S", "4e", 0.4252, 0.5637, 0.5926]], "relaxed_in": "r²SCAN+rVV10", "starting_structure": "a calculated one from the Alexandria database"}, "ground_state": {"method": "r²SCAN+rVV10", "program": "dft", "energy_above_hull_meV_per_atom": 114, "magnetic_order": "none"}, "notes_on_the_results": {"notes": ["The bands have a gap of 1.96 eV, against a gap of 1.98 eV without spin–orbit coupling.", "Within 0.3 eV of their bottom, the conduction bands have minima at a point near k = (0.5, 0.47, 0) (2 valleys) and at the zone-boundary point k = (0, 0.5, 0) (one valley, shared by 2 bands, 0.15 eV higher). Here k is in the reciprocal axes of the conventional cell. Valleys with a barrier of under 15 meV between them count as one. Where two bands cross, the interpolation can make the crossing look like a valley.", "The sums count the calculated bands' states within 1.2 eV of the band edges, with BoltzTraP2's limit on the Fermi function's argument (fd._FD_XMAX) set to 60. For the second set, our script finds the mean squared velocity at each energy in bins of 0.005 meV, on up to eight randomly shifted k-meshes.", "BoltzTraP2 interpolated the bands from 1,328 k-points that symmetry leaves distinct, and misses further points near the edges by about 2 meV. The crystal's lattice planes lie up to 8.4 Å apart, so each k-point near a band edge was put on a line of 12 across the zone, at right angles to those planes. As a check, the sums were repeated with lines of half as many, and with a Fourier series that is smoother from one line to the next, each time with other random shifts. That changes the given tables of Seebeck coefficients and conductivities by 3% or less, with a coefficient's size taken as at least 86 μV/K and at most 500. Any that it changes by over 5%, or doesn't give, is null, as is an axis's coefficient wherever its conductivity is. So is any mass or power factor that rests on one, or itself changes by over 10%, or whose best doping isn't settled.", "The undoped values hang on the gap, and the coefficient above all on the assumption that electrons and holes have the same relaxation time. At 900 K they hold only for a perfect crystal, since a real one's defects can outnumber so few carriers. At 300 and 600 K so few carriers cross the gap that they aren't given.", "The highest power factor is sought among the dopings of 10¹⁷ to 10²¹ per cm³ that give the coefficient the carriers' own sign, and leave the Fermi level within 0.5 eV of the gap. At 300 K its coefficient is under 100 μV/K in size, so the carriers' own conduction of heat would leave a poor thermoelectric."]}, "run_times": {"this_property": ["r²SCAN single point (20 atoms, 24 k-points): 11 s on 4 vCPUs (AMD EPYC).", "r²SCAN single point (20 atoms, 90 k-points): 8 s on 16 vCPUs (AMD EPYC).", "r²SCAN single point with band energies, 4 runs (20 atoms, 24 k-points): from 8 s (bands at 21 k-points) to 10 s (bands at 40 k-points) on 16 vCPUs (AMD EPYC), summing to 36 s.", "r²SCAN single point with band energies, 2 runs (20 atoms, 24 k-points): 12 s (bands at 8 k-points) and 16 s (bands at 15 k-points) on 4 vCPUs (AMD EPYC).", "r²SCAN+SOC single point with band energies, 4 runs (20 atoms, 24 k-points): from 13 s (bands at 32 k-points) to 4.1 min (bands at 248 k-points) on 16 vCPUs, summing to 8.9 min.", "r²SCAN+SOC single point with band energies, 4 runs (20 atoms, 24 k-points): from 85 s to 6.6 min (both of those: bands at 205 k-points) on 16 vCPUs (Intel Xeon), summing to 14 min.", "BoltzTraP2, band interpolation and Boltzmann transport, 3 runs (20 atoms, 15 bands): from 27 s to 54 s (both of those: 1,328 irreducible k-points) on 4 vCPUs (Intel Xeon), summing to 2.0 min.", "BoltzTraP2, band interpolation and search for valleys (20 atoms, 15 bands, 515 irreducible k-points): 10 s on 4 vCPUs (Intel Xeon).", "Together these used 6.5 vCPU-hours."]}}